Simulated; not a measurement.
{"formula": "Ba3Zn4", "space_group": "Cmcm", "property": "electric field gradients and quadrupole couplings", "method": {"name": "r²SCAN", "program": "dft", "known_error": "In our tests on 74 crystals, 83 quadrupole couplings of various elements lay typically 10% from the measured ones, and within 25% four times in five, though small ones can be far off."}, "notes": ["The gradients are for atoms at rest. Vzz is the tensor's principal value of largest size. A coupling is the size of eQVzz/h, for the isotope's tabulated quadrupole moment Q (Stone, IAEA, INDC(NDS)-0833, 2021). A site's number counts its element's sites in the structure's order."], "caution": "Some of these results are doubtful; see the notes after them.", "values": {"sites": {"Ba1": {"Vzz_1e21_V_per_m2": -5.3, "asymmetry": 0.5, "isotope": "137Ba", "quadrupole_coupling_size_MHz": 30.2, "highest_NQR_line_MHz": 15.7}, "Ba2": {"Vzz_1e21_V_per_m2": -8.21, "asymmetry": 0.41, "isotope": "137Ba", "quadrupole_coupling_size_MHz": 46.8, "highest_NQR_line_MHz": 24.1}, "Zn1": {"Vzz_1e21_V_per_m2": -5.01, "asymmetry": 0.52, "Vzz_axis": "along a", "isotope": "67Zn", "quadrupole_coupling_size_MHz": 14.8, "highest_NQR_line_MHz": 4.23}, "Zn2": {"Vzz_1e21_V_per_m2": 2.45, "asymmetry": 0.57, "Vzz_axis": "along a", "isotope": "67Zn", "quadrupole_coupling_size_MHz": 7.22, "highest_NQR_line_MHz": 2.05}, "Zn3": {"Vzz_1e21_V_per_m2": 4.77, "asymmetry": 0.13, "Vzz_axis": "at 88° to its shortest bond (to Zn)", "isotope": "67Zn", "quadrupole_coupling_size_MHz": 14.1, "highest_NQR_line_MHz": 4.21}}}, "structure": {"cell": {"a": 4.555, "b": 12.241, "c": 15.533}, "sites": [["Ba", "4c", 0, 0.0159, 0.25], ["Ba", "8f", 0, 0.2577, 0.6023], ["Zn", "4a", 0, 0, 0], ["Zn", "4c", 0, 0.3161, 0.25], ["Zn", "8f", 0, 0.4515, 0.073]], "relaxed_in": "r²SCAN", "starting_structure": "a calculated one from the Alexandria database"}, "ground_state": {"method": "r²SCAN", "program": "dft", "energy_above_hull_meV_per_atom": 36, "magnetic_order": "none"}, "notes_on_the_results": {"notes": ["At Ba1 and Ba2, a coarser mesh of k-points may change the gradient by up to a quarter, or by 0.04 × 10²¹ V/m² where it is small."]}, "run_times": {"this_property": ["r²SCAN single point with electric field gradients, 2 runs (14 atoms): 12 s (192 k-points) and 27 s (480 k-points) on 16 vCPUs (AMD EPYC)."]}}